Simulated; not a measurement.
{"formula": "Sc3AlN2", "space_group": "P6_3/mmc", "property": "Raman spectrum", "method": {"name": "harmonic modes at Γ, from force constants by perturbation theory in r²SCAN", "program": "The DFT code, with our own scripts for the modes and their symmetries", "known_error": "In our tests on 8 metals, half of 23 measured Raman lines were met within 2.1%, but three were 13 to 15% off."}, "notes": ["Only a few kinds of bond are examined in naming a mode's motion, so it may also stretch others.", "The lines' areas aren't calculated.", "The k-points can move a metal's low modes far: in our tests a denser mesh raised one by half in one metal, and made a large imaginary one real in another."], "caution": "Some of these results are doubtful; see the notes after them.", "structure": {"cell": {"a": 3.196, "c": 19.712}, "sites": [["Sc", "2a", 0, 0, 0], ["Sc", "4f", "1/3", "2/3", 0.1271], ["Al", "2b", 0, 0, 0.25], ["N", "4f", "1/3", "2/3", 0.5678]], "relaxed_in": "r²SCAN", "starting_structure": "a calculated one from the Open Quantum Materials Database"}, "values": {"lines_allowed_by_symmetry": 7, "strongest_line_cm-1": null, "strongest_line_percent_of_area": null, "strongest_line_efficiency_1e-9_per_cm_per_sr": null, "total_efficiency_1e-9_per_cm_per_sr": null, "lines": [{"frequency_cm-1": 112, "symmetry": "E2g", "kinetic_energy_and_motion": "Al 54%, Sc 42%"}, {"frequency_cm-1": 157, "symmetry": "E1g", "kinetic_energy_and_motion": "Sc 91%"}, {"frequency_cm-1": 182, "symmetry": "E2g", "kinetic_energy_and_motion": "Sc 49%, Al 46%"}, {"frequency_cm-1": 263, "symmetry": "A1g", "kinetic_energy_and_motion": "Sc 92%"}, {"frequency_cm-1": 468, "symmetry": "E2g", "kinetic_energy_and_motion": "N 91%; stretches Sc–N"}, {"frequency_cm-1": 468, "symmetry": "E1g", "kinetic_energy_and_motion": "N 91%; stretches Sc–N"}, {"frequency_cm-1": 569, "symmetry": "A1g", "kinetic_energy_and_motion": "N 92%; stretches Sc–N"}], "optical_modes_by_where_symmetry_allows_them": {"Raman": "2A1g + 2E1g + 3E2g", "infrared": "3A2u + 3E1u", "neither Raman nor infrared": "3B1g + 3B2u + 3E2u"}}, "ground_state": {"method": "r²SCAN", "program": "dft", "energy_above_hull_meV_per_atom": 59, "magnetic_order": "none"}, "notes_on_the_results": {"notes": ["In r²SCAN the crystal has no gap, so any laser would be in resonance.", "A separate calculation of its harmonic spectrum, by frozen waves, found no imaginary mode at its own wavevectors."]}, "run_times": {"this_property": ["r²SCAN DFPT Γ-point phonons with their ground state (12 atoms, 768 k-points): 8.7 min on 16 vCPUs (Intel Xeon)."]}}